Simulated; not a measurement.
{"formula": "Ni3Cu", "space_group": "Pm-3m", "property": "orbital make-up of the electronic states", "method": {"name": "r²SCAN, with Löwdin's projections of the states", "program": "our DFT code", "known_error": "In our tests on 61 crystals, our DFT code and VASP agreed within 0.05 eV on a centre and 1 point on a share nine times in ten, but another choice of orbitals often changes a share by 10 to 60% of itself, and typically moves a centre by 0.1 eV, or by 0.3 for an early metal's d and 0.7 for a metal's p."}, "notes": ["Our DFT code projects the states on free atoms' orbitals, made orthogonal by Löwdin's method, and our own script averages over energy, so counts and shares are approximate.", "A shell's centre is the mean energy of the middle 80% of its filled states, over all its element's atoms, and its marks are the means around their 10% and 90% points. Its count includes its share of the bonds, so a formally empty shell has one too.", "Energies are from the Fermi level, and states are counted down to −12 eV. A shell may have gaps between its marks, so its centre is a mean and needn't be a level. Weight in a distant band can pull a mark far out, and the centre too.", "Densities of states are of both spins, and are converged to about 5%, except beside narrow peaks and in dips. Those at the Fermi level are averaged over about 0.1 eV, so beside a steep edge they take in its tail.", "The rest of the states lies in shells that aren't named, such as most elements' outer s, or in no orbital, as between the atoms. Most metals' empty p shells aren't projected on, so their neighbours' counts and shares take in part of that weight.", "The remaining notes are on the crystal's structure and ground state.", "r²SCAN can give a metal moments that are too large, or that the real one lacks, and can choose the wrong order."], "caution": "The crystal's structure or ground state is in some doubt; see the notes after the results.", "values": {"filled_shells": {"Ni 3d": {"electrons_per_atom": 8.9, "centre_eV": -1.94, "lower_mark_eV": -4.1, "upper_mark_eV": -0.5}, "Cu 3d": {"electrons_per_atom": 9.7, "centre_eV": -3.1, "lower_mark_eV": -4.5, "upper_mark_eV": -1.2}}, "states_at_the_fermi_level_per_eV_per_atom": 0.83, "mean_states_per_eV_per_atom_in_ranges_from_the_fermi_level": {"−1.5 to 0 eV": 2.13, "−0.3 to 0 eV": 1.18, "0 to 0.3 eV": 0.71, "0 to 1.5 eV": 0.53}, "shares_at_the_fermi_level_percent": {"Ni 3d": 81, "Cu 3d": 7, "the rest": 12}, "states_at_the_fermi_level_per_eV_per_atom_of_its_element": {"Ni 3d": 0.9, "Cu 3d": 0.23}}, "structure": {"cell": {"a": 3.497}, "sites": [["Ni", "3c", 0, 0.5, 0.5], ["Cu", "1a", 0, 0, 0]], "relaxed_in": "r²SCAN", "starting_structure": "an ordered model of a disordered alloy, made by putting other elements into a structure from the Materials Project or the Crystallography Open Database and relaxing it with the learned potential PET-OMat"}, "ground_state": {"method": "r²SCAN", "program": "our DFT code", "energy_above_hull_meV_per_atom": 54, "magnetic_order": "ferromagnetic"}, "notes_on_the_results": {"notes": ["Within 1.5 eV of the Fermi level the density of states, per eV and atom and averaged over about 0.1 eV, is highest (3.31) at −0.85 eV. Within 1.5 eV of the Fermi level it is lowest (0.23) at the upper end of that range.", "The remaining notes are on the crystal's structure and ground state.", "Another structure of this formula, one from Alexandria in space group R-3m, lies 28 meV per atom below the crystal."]}, "run_times": {"this_property": ["Our DFT code, r²SCAN single point with density of states (4 atoms, 10×10×10 k-mesh, 19×19×19 k-mesh for the density of states, spin-polarised): 24 s on 4 vCPUs (AMD EPYC)."]}}